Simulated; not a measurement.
{"material": "amorphous SiO₂/largely crystalline HfO₂ with an oxide layer of 75% Lu and 25% P", "family": "dipole layers between amorphous silica and largely crystalline hafnia", "design": {"dopant": "Lu", "codopant": "P", "share": 25}, "added_cations_1e14_per_cm2": {"Lu": 5.44, "P": 1.81}, "method": "Learned potentials made this structure. NEP89 quenched the two films, and PET-MAD relaxed them, and then, with every mass set to 25 u, melted the middle of the stack at 5000 K, held it at 3200 K for 4.5 ps, cooled it to 1400 K in 9 ps and then to 100 K, and relaxed it. r²SCAN at 500 eV (PAW, Γ point, dipole correction) then relaxed it for up to 12 steps, towards 0.12 eV/Å. Atoms tagged 0 stayed where the potentials put them, and those tagged 2 moved as one body. The undoped stacks' and crystalline oxides' values were calculated beforehand in the DFT code, with the same PAW files. A threshold shift is the vacuum step of a blank, which is the same stack with a layer of HfO₂, less this stack's. In trials with P alone, no chain of bonds joined the silica to the hafnia in 3 of 16 cells. The shift of such a cell is that of two separate faces with the oxide between them, and not of a bonded gate stack.", "check_against_measurements": "This method missed its check: for six elements, differences between mean shifts were 0.32 V off, where 0.25 was allowed and predicting no change gives 0.44. That supports a large change's direction, and not its size. The other quantities are unchecked. No measured shift was compared for Lu. No measured shift was compared for P.", "limits": "There is no silicon channel, gate metal or fixed charge, and the layer was put at the interface by hand. The potentials have no explicit long-range electrostatics. PET-MAD's energies favour large dipoles more than r²SCAN's do, so it probably exaggerates differences between layers. The slab's free faces can set its gap. The melt's height is fixed by an assumed volume for each oxide, which the added thickness mostly repeats.", "note": "This is one small glass. Its step scatters from glass to glass by 0.6 to 1.2 V, depending on the layer, so only the mean of many is a prediction. A state's shares are as the DFT code divides it among the atoms, and another division would give other shares.", "zero_of_the_shifts": "The blank only adds HfO₂ to HfO₂, which should shift nothing, yet its vacuum step lies 0.26 ± 0.05 V from that of the stack with no layer, for an unknown cause. So the zero of these shifts is unsure by about that much, and those from the blank were mostly more negative than the measured ones.", "threshold_shift_of_all_cells_V": {"mean": -0.301, "standard_error": 0.088, "cells": 125, "mean_from_the_stack_with_no_layer": -0.046}, "r2SCAN": {"vacuum_step_hafnia_less_silica_eV": -1.097, "slab_gap_eV": 4.144, "highest_filled_state_shares": {"O": 0.94, "Si": 0.0, "Hf": 0.05, "Lu": 0.0, "P": 0.0}, "lowest_empty_state_shares": {"O": 0.44, "Si": 0.0, "Hf": 0.54, "Lu": 0.02, "P": 0.0}, "threshold_shift_V": -0.491, "largest_force_left_eV_per_angstrom": 0.093, "dopants": {"Lu": {"effective_coordination_number": 4.91, "oxygen_bond_angstrom": 2.191, "share_of_its_oxygens_on_Si": 0.5, "share_of_its_oxygens_on_Hf": 0.35}, "P": {"effective_coordination_number": 3.91, "oxygen_bond_angstrom": 1.541, "share_of_its_oxygens_on_Si": 0.0, "share_of_its_oxygens_on_Hf": 0.5}}, "Si_O_Si_bridges": 43, "oxygens_on_one_Si": 10, "O_O_bonds": 0}, "structure_from_the_learned_potentials": {"cell_angstrom": [10.5, 10.5, 29.0], "elements": "O Si O O Si O O O O O O O Si Si O O Si Si O O Si O O O O O O Si Si O Si Si O Si Si Si O Si O O O Si Si O O O O O Si Si O O Si Si O O O O O O Si O O O O Si O O O O Si O O O O Hf O O Hf O O O O O O O Hf O O O O O O Hf O O O O Hf O O O Hf Hf O O Hf Hf O O O O O O O O Hf O Hf O Hf Hf O Hf O Hf O Hf O Hf Hf O Hf O O Hf O Hf Hf O O Hf O Hf Lu O Lu O O O O Lu O P Lu Lu P O O O O Lu O O O O", "tags": "1110101000100111000001001001111110110001010111110001001000010100101100101222221122111122212121221122121111222111111212221222212121112121222112111111111111111111111111", "positions_angstrom": [[2.598, 5.512, 11.287], [1.826, 8.272, 11.616], [1.092, 3.438, 11.933], [10.174, 3.996, 5.019], [4.295, 2.142, 15.508], [6.128, 1.006, 5.497], [5.145, 2.064, 9.412], [4.032, 7.667, 8.12], [0.287, 7.834, 7.335], [8.171, 8.088, 7.684], [4.966, 3.661, 15.326], [9.475, 1.37, 5.41], [5.433, 10.312, 6.391], [4.276, 3.496, 9.094], [9.742, 8.797, 9.672], [9.113, 2.766, 11.442], [9.619, 8.668, 8.085], [2.504, 10.096, 6.653], [2.319, 4.42, 5.397], [2.261, 8.677, 5.851], [0.765, 8.012, 5.79], [6.934, 6.704, 9.801], [1.303, 0.606, 6.28], [10.314, 9.224, 5.18], [8.92, 0.07, 11.59], [5.412, 8.695, 6.074], [7.575, 3.194, 5.321], [9.992, 6.714, 12.681], [8.162, 1.472, 11.303], [5.138, 4.775, 9.632], [4.765, 8.511, 11.55], [10.184, 3.932, 11.17], [10.331, 4.12, 9.578], [4.936, 7.294, 6.816], [5.938, 5.727, 10.688], [2.621, 3.939, 11.415], [6.409, 2.52, 7.623], [6.594, 1.3, 8.684], [6.242, 6.45, 7.263], [2.987, 3.176, 10.053], [8.523, 5.543, 8.243], [9.753, 9.26, 11.222], [10.264, 0.127, 6.064], [7.78, 1.262, 9.713], [3.651, 3.696, 12.681], [5.892, 9.271, 12.31], [4.966, 6.887, 11.38], [3.479, 7.724, 15.414], [9.132, 2.937, 5.727], [0.816, 5.0, 5.651], [6.099, 10.469, 7.874], [2.133, 7.957, 10.053], [6.217, 2.586, 5.998], [9.75, 4.507, 8.117], [9.203, 7.965, 12.014], [9.269, 3.171, 7.332], [0.504, 5.069, 7.249], [4.152, 6.164, 5.94], [0.719, 6.55, 5.087], [4.371, 9.238, 10.151], [3.755, 4.588, 6.17], [1.115, 7.146, 12.578], [2.544, 9.824, 8.245], [3.454, 4.271, 7.734], [0.813, 9.529, 11.642], [7.463, 6.754, 8.256], [6.416, 4.796, 11.899], [9.782, 5.345, 11.828], [3.888, 0.28, 6.25], [4.923, 3.544, 5.672], [3.258, 8.664, 9.115], [9.679, 10.195, 7.527], [1.343, 0.579, 20.216], [2.742, 2.421, 21.961], [0.016, 2.413, 22.156], [4.146, 7.662, 22.451], [2.774, 0.664, 23.912], [8.026, 0.664, 23.912], [10.367, 7.858, 18.57], [3.329, 5.739, 17.942], [0.01, 5.909, 22.16], [8.02, 4.163, 23.927], [1.313, 4.193, 19.839], [8.875, 6.47, 18.109], [2.722, 2.161, 15.274], [1.216, 9.425, 18.21], [9.393, 4.16, 22.451], [2.77, 4.161, 23.922], [0.335, 0.658, 23.971], [9.232, 7.708, 20.329], [2.734, 5.907, 21.964], [6.408, 9.339, 18.241], [7.983, 5.907, 21.966], [7.9, 6.066, 19.838], [7.993, 2.423, 21.966], [0.017, 9.407, 22.152], [3.9, 0.749, 20.107], [6.716, 7.794, 20.159], [1.484, 2.412, 23.543], [8.023, 7.66, 23.917], [9.475, 2.393, 18.448], [5.582, 7.667, 23.981], [5.307, 7.638, 18.734], [2.369, 6.345, 16.33], [10.189, 3.892, 15.934], [8.66, 4.236, 20.302], [4.146, 4.164, 22.451], [6.735, 2.415, 23.548], [5.263, 9.412, 22.159], [6.982, 2.874, 18.105], [9.178, 0.682, 20.3], [6.934, 1.621, 12.325], [5.71, 8.921, 15.205], [6.65, 0.774, 19.846], [3.95, 7.564, 20.276], [0.332, 7.661, 23.976], [8.604, 2.858, 16.692], [5.586, 0.664, 23.974], [9.398, 7.658, 22.448], [5.579, 4.163, 23.98], [7.814, 9.521, 19.816], [4.152, 0.665, 22.447], [2.771, 7.66, 23.918], [6.73, 5.912, 23.551], [5.267, 2.416, 22.158], [8.013, 2.372, 19.824], [5.259, 5.915, 22.165], [2.5, 9.334, 19.801], [2.74, 9.411, 21.963], [2.6, 5.64, 19.888], [0.176, 0.686, 18.519], [1.448, 7.442, 19.773], [1.483, 9.408, 23.543], [5.269, 6.578, 14.196], [7.992, 9.411, 21.964], [2.373, 2.463, 19.867], [0.329, 4.159, 23.977], [9.403, 0.66, 22.446], [6.733, 9.412, 23.545], [1.709, 1.919, 18.114], [9.2, 9.499, 18.364], [1.479, 5.907, 23.547], [3.855, 4.038, 20.272], [5.128, 0.416, 18.518], [5.77, 4.467, 17.201], [8.746, 10.001, 14.457], [3.38, 6.098, 13.126], [5.113, 1.354, 14.334], [2.157, 5.211, 14.755], [5.479, 6.888, 16.681], [10.334, 1.494, 14.008], [5.707, 3.253, 13.176], [7.611, 4.567, 16.215], [9.314, 0.824, 14.911], [6.607, 10.399, 13.874], [1.174, 3.158, 14.489], [5.07, 7.568, 15.334], [0.602, 6.914, 16.857], [3.929, 9.257, 18.353], [8.008, 1.764, 15.044], [4.71, 1.644, 17.02], [9.306, 5.835, 16.055], [9.572, 6.507, 14.174], [3.281, 8.4, 12.382], [6.153, 5.706, 18.906], [9.83, 0.928, 16.381]]}, "structure_after_r2SCAN": {"cell_angstrom": [10.5, 10.5, 29.0], "elements": "O Si O O Si O O O O O O O Si Si O O Si Si O O Si O O O O O O Si Si O Si Si O Si Si Si O Si O O O Si Si O O O O O Si Si O O Si Si O O O O O O Si O O O O Si O O O O Si O O O O Hf O O Hf O O O O O O O Hf O O O O O O Hf O O O O Hf O O O Hf Hf O O Hf Hf O O O O O O O O Hf O Hf O Hf Hf O Hf O Hf O Hf O Hf Hf O Hf O O Hf O Hf Hf O O Hf O Hf Lu O Lu O O O O Lu O P Lu Lu P O O O O Lu O O O O", "tags": "1110101000100111000001001001111110110001010111110001001000010100101100101222221122111122212121221122121111222111111212221222212121112121222112111111111111111111111111", "positions_angstrom": [[2.565, 5.475, 11.253], [1.833, 8.274, 11.616], [1.102, 3.391, 11.913], [10.174, 3.996, 5.019], [4.306, 2.055, 15.474], [6.128, 1.006, 5.497], [5.152, 2.049, 9.41], [4.032, 7.667, 8.12], [0.287, 7.834, 7.335], [8.171, 8.088, 7.684], [4.969, 3.577, 15.301], [9.475, 1.37, 5.41], [5.433, 10.312, 6.391], [4.277, 3.48, 9.082], [9.761, 8.787, 9.668], [9.123, 2.747, 11.448], [9.619, 8.668, 8.085], [2.504, 10.096, 6.653], [2.319, 4.42, 5.397], [2.261, 8.677, 5.851], [0.765, 8.012, 5.79], [6.93, 6.699, 9.797], [1.303, 0.606, 6.28], [10.314, 9.224, 5.18], [8.912, 0.046, 11.569], [5.412, 8.695, 6.074], [7.575, 3.194, 5.321], [10.012, 6.699, 12.676], [8.175, 1.457, 11.28], [5.146, 4.753, 9.613], [4.774, 8.475, 11.526], [10.196, 3.909, 11.168], [10.322, 4.11, 9.578], [4.936, 7.294, 6.816], [5.94, 5.705, 10.672], [2.623, 3.905, 11.384], [6.409, 2.52, 7.623], [6.594, 1.3, 8.684], [6.242, 6.45, 7.263], [2.986, 3.138, 10.026], [8.523, 5.543, 8.243], [9.763, 9.242, 11.216], [10.264, 0.127, 6.064], [7.798, 1.277, 9.689], [3.658, 3.676, 12.644], [5.926, 9.212, 12.271], [4.945, 6.848, 11.356], [3.505, 7.695, 15.392], [9.132, 2.937, 5.727], [0.816, 5.0, 5.651], [6.099, 10.469, 7.874], [2.132, 7.956, 10.054], [6.217, 2.586, 5.998], [9.75, 4.507, 8.117], [9.221, 7.933, 11.988], [9.269, 3.171, 7.332], [0.504, 5.069, 7.249], [4.152, 6.164, 5.94], [0.719, 6.55, 5.087], [4.378, 9.224, 10.14], [3.755, 4.588, 6.17], [1.134, 7.134, 12.575], [2.544, 9.824, 8.245], [3.454, 4.271, 7.734], [0.816, 9.526, 11.653], [7.463, 6.754, 8.256], [6.44, 4.764, 11.864], [9.811, 5.313, 11.851], [3.888, 0.28, 6.25], [4.923, 3.544, 5.672], [3.255, 8.66, 9.112], [9.679, 10.195, 7.527], [1.345, 0.517, 20.186], [2.742, 2.342, 21.925], [0.016, 2.334, 22.12], [4.146, 7.583, 22.415], [2.774, 0.585, 23.876], [8.026, 0.585, 23.876], [10.382, 7.788, 18.535], [3.368, 5.706, 17.916], [0.01, 5.83, 22.124], [8.02, 4.084, 23.89], [1.324, 4.122, 19.799], [8.91, 6.374, 18.082], [2.733, 2.076, 15.241], [1.235, 9.355, 18.185], [9.393, 4.08, 22.415], [2.77, 4.082, 23.885], [0.336, 0.579, 23.934], [9.242, 7.634, 20.288], [2.734, 5.828, 21.928], [6.416, 9.248, 18.211], [7.984, 5.828, 21.93], [7.92, 5.988, 19.803], [7.993, 2.344, 21.929], [0.017, 9.328, 22.116], [3.912, 0.656, 20.074], [6.728, 7.711, 20.128], [1.484, 2.333, 23.507], [8.023, 7.581, 23.88], [9.489, 2.305, 18.401], [5.582, 7.588, 23.945], [5.32, 7.548, 18.71], [2.406, 6.313, 16.311], [10.215, 3.811, 15.873], [8.679, 4.158, 20.266], [4.146, 4.084, 22.414], [6.735, 2.336, 23.512], [5.263, 9.333, 22.123], [7.013, 2.827, 18.053], [9.179, 0.606, 20.267], [6.935, 1.594, 12.287], [5.762, 8.844, 15.147], [6.664, 0.704, 19.78], [3.959, 7.484, 20.248], [0.332, 7.582, 23.94], [8.628, 2.782, 16.644], [5.586, 0.584, 23.937], [9.398, 7.579, 22.412], [5.579, 4.084, 23.944], [7.823, 9.444, 19.773], [4.152, 0.586, 22.411], [2.771, 7.581, 23.882], [6.73, 5.833, 23.515], [5.267, 2.337, 22.122], [8.029, 2.299, 19.775], [5.26, 5.836, 22.129], [2.513, 9.264, 19.769], [2.741, 9.332, 21.927], [2.604, 5.571, 19.856], [0.199, 0.612, 18.486], [1.456, 7.366, 19.744], [1.483, 9.329, 23.507], [5.251, 6.515, 14.147], [7.993, 9.332, 21.928], [2.386, 2.397, 19.833], [0.329, 4.08, 23.941], [9.403, 0.58, 22.41], [6.733, 9.333, 23.509], [1.73, 1.846, 18.081], [9.21, 9.42, 18.324], [1.479, 5.828, 23.511], [3.866, 3.968, 20.232], [5.134, 0.321, 18.48], [5.81, 4.411, 17.142], [8.785, 9.936, 14.408], [3.342, 6.08, 13.092], [5.125, 1.285, 14.29], [2.186, 5.159, 14.754], [5.513, 6.821, 16.627], [10.368, 1.432, 13.97], [5.719, 3.228, 13.158], [7.643, 4.495, 16.145], [9.35, 0.756, 14.869], [6.642, 10.35, 13.831], [1.216, 3.107, 14.424], [5.093, 7.508, 15.29], [0.636, 6.861, 16.818], [3.936, 9.169, 18.323], [8.039, 1.694, 14.992], [4.727, 1.547, 16.978], [9.351, 5.756, 16.026], [9.585, 6.514, 14.169], [3.295, 8.387, 12.368], [6.18, 5.63, 18.866], [9.849, 0.847, 16.339]]}, "run_times": ["melt and quench of 2 cells with the learned potential PET-MAD, 64 runs (166 atoms): 4,031 to 7,036 s each on 4 vCPUs (AMD EPYC).", "r²SCAN relaxation, 126 runs (166 atoms): 109 to 1,159 s each on 16 vCPUs (AMD EPYC, Intel Xeon).", "HSE06 single point, 4 runs (166 atoms): 487 to 1,197 s each on 16 vCPUs (AMD EPYC, Intel Xeon)."]}